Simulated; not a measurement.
{"formula": "TiF3", "space_group": "C2/c", "property": "lattice thermal conductivity", "of": {"temperature_K": 600}, "method": {"name": "the phonons' Boltzmann equation with three-phonon, four-phonon and isotope scattering but none by spins, and wave-like tunnelling between branches, on forces from r²SCAN+U", "program": "The DFT code, phono3py 4.13 and FourPhonon 1.3, with our own scripts for the force constants", "known_error": "Our test against measurement left out runs that failed such a check."}, "notes": ["The forces are those of the ferromagnetic state that was calculated, at 0 K. Heat that the spins carry is left out, and so is their scattering of phonons. That scattering would lower the lattice's part, above all where the spins are disordered. In our test at 300 K, MnF₂, MnO and MnTe, and NiO and Fe₂O₃ with a U, came out at 0.7 to 1.4 times their measured conductivities, but Cr₂O₃ at 3.4 times.", "An element's sites are numbered in the order in which the structure lists them.", "Wavevectors q are in the reciprocal axes of the conventional cell.", "The remaining notes are on the crystal's structure and ground state.", "In our tests on five chlorides and bromides, the gap in r²SCAN with a U was up to 1.5 eV too narrow. We have tested no fluoride, whose gap may be several eV too narrow.", "r²SCAN+U can choose the wrong magnetic order, or give one to a crystal that really has none.", "A U can give moments to a compound with one d electron that really has none, as it does the metal SrVO₃, and VO₂, whose ions really pair.", "With a U, an order of the d orbitals can distort a crystal far more than it really does."], "caution": "Some of these results are doubtful; see the notes after them.", "structure": {"cell": {"a": 8.957, "b": 5.312, "c": 5.487, "beta": 122.1}, "sites": [["Ti", "4c", 0.25, 0.25, 0], ["F", "4e", 0, 0.6457, 0.25], ["F", "8f", 0.2007, 0.051, 0.2444]], "relaxed_in": "r²SCAN+U (U = 1.4 eV on Ti)", "starting_structure": "a measured one from the Crystallography Open Database"}, "values": {"conductivity_W_per_m_K": null}, "ground_state": {"method": "r²SCAN+U", "program": "dft", "energy_above_hull_meV_per_atom": 0, "magnetic_order": "ferromagnetic"}, "notes_on_the_results": {"notes": ["The conductivity isn't settled, since the fitted force constants miss the cubic forces by 31.3%, where the limit is 25%. That is a failure of the fit, which in a magnet or a metal can come of the electrons changing their state as the atoms move.", "Its phonons' widths are on average 10.1% of their frequencies, where we trust this perturbation theory only up to 8%. The solution itself came to 2.46 W/(m K), as a mean over directions. That and the figures below may be far off, and count as no values. In our tests, crystals that were too anharmonic mostly came out at 0.4 to 0.9 times their measured conductivities, but CuI at 4 times. The force constants were fitted to the forces in 178 randomly displaced supercells, with Born charges found by perturbation theory with PBEsol+U, on the crystal as relaxed in that, with a U of 4 eV on Ti.", "By direction, the solution came to 2.23 W/(m K) along a, 2.16 along b and 2.74 along c, and its principal values are 2.16, 2.23 and 2.99. The lowest lies along b.", "The heat capacity is 2.85 MJ/(m³ K). In displacements as large as classical thermal motion's, the cubic forces are 30% of the harmonic ones. The strongest bonds set that figure, which says little of a loosely held atom. Over all the modes, most of which carry little heat, the phonons' widths are on average 10.1% of their frequencies. Four-phonon collisions make 19% of the scattering of those that carry the heat.", "Half of the heat is carried by phonons below 89 cm⁻¹, and nine tenths below 386, in a spectrum that reaches 692. Half is carried by free paths of over 1.8 nm, in modes that hold 5.3% of the heat capacity. Half is carried by phonons that are faster than 3.1 km/s, and half by those that live longer than 0.68 ps. These medians follow whichever modes still carry the heat, so more scattering can raise them.", "By frequency, in steps of 50 cm⁻¹ from zero, the shares of the heat are 24, 30, 9, 6, 4, 9, 3, 6 and 5%, with 3% above 450. By branch, counted from the lowest at each wavevector, the first 6 carry 27, 20, 11, 2, 3 and 2%, and the other 18 together 36%.", "These are the 8 modes with the largest shares of the heat on this mesh of 1,386 wavevectors, each with its number of equivalent wavevectors, its frequency, speed and lifetime, and their joint share: branch 1 at q = (0, 1/11, 1/9), ×4, 22 cm⁻¹, 3.4 km/s, 8.3 ps, 1.0%; branch 2 at q = (0, 1/11, 1/9), ×4, 35 cm⁻¹, 4.5 km/s, 4.5 ps, 1.0%; branch 1 at q = (1/7, 1/11, −1/9), ×4, 17 cm⁻¹, 3.1 km/s, 8.7 ps, 0.9%; branch 3 at q = (1/7, 1/11, 0), ×4, 36 cm⁻¹, 4.4 km/s, 4.0 ps, 0.8%; branch 2 at q = (1/7, 0, 0), ×2, 16 cm⁻¹, 3.0 km/s, 14 ps, 0.8%; branch 2 at q = (1/7, 1/11, −1/9), ×4, 22 cm⁻¹, 2.6 km/s, 10 ps, 0.7%; branch 2 at q = (1/7, 0, −1/9), ×2, 31 cm⁻¹, 4.8 km/s, 4.6 ps, 0.7%; branch 2 at q = (1/7, 1/11, 0), ×4, 30 cm⁻¹, 4.4 km/s, 3.5 ps, 0.7%. The modes nearest Γ also stand for the longer waves that the mesh misses, so their shares, and those of the lowest frequencies, depend on the mesh. The four-phonon rates are sampled at random, so the lifetime and share of a mode that is scattered mostly that way can be far off.", "It would be 16% higher without four-phonon scattering, the same with one isotope of each element, and 2% lower by relaxation times, which treat every collision as resisting the flow. Tunnelling between modes gives 34% of it, or 0.83 W/(m K), which is left out of the shares of the heat above. Our own correction for the longest sound waves, which phono3py's mesh samples poorly, gives 4% of the conductivity. In grains of 100 nm, whose walls scatter every phonon, it is 2.37 W/(m K), or 96% as much. Of the heat in those grains, tunnelling aside, half is carried below 95 cm⁻¹ and nine tenths below 391, and the lowest three branches carry 55%. With the bulk crystal's tunnelling, the conductivity within such a grain is 2.15 W/(m K) along a, 2.10 along b and 2.62 along c. Tunnelling isn't calculated again for the mean values without four-phonon scattering, with one isotope of each element and in grains, but is held at 0.83 W/(m K).", "By the fitted force constants, the lowest optical mode at Γ is 93 cm⁻¹, with 100% of its kinetic energy on F (91% on F2); and the lowest mode of the waves that double the cell, at q = (1/2, 1/2, 1/2), is 68 cm⁻¹, with 52% of its kinetic energy on Ti and 48% on F (27% on F1 and 21% on F2).", "At 600 K its phonons are strongly damped. Heat then also shifts their frequencies, which is left out, and can change the value by a third or more.", "A separate calculation of its harmonic spectrum, by frozen waves, found no imaginary mode at its own wavevectors.", "The remaining notes are on the crystal's structure and ground state.", "The crystal's relaxation began in space group R-3c with 8 atoms in the primitive cell, and didn't keep that symmetry."]}, "run_times": {"this_property": ["Drawing of randomly displaced supercells: 1 s on 4 vCPUs (Intel Xeon).", "r²SCAN+U single point, 148 runs (spin-polarised): from 19 s (24 atoms, 24 k-points) to 2.4 min (40 atoms, 25 k-points) on 16 vCPUs, summing to 2.0 h.", "r²SCAN+U single point, 34 runs (spin-polarised): from 53 s to 4.5 min (both of those: 24 atoms, 18 k-points) on 4 vCPUs (AMD EPYC), summing to 65 min.", "PBEsol+U single point, 4 runs (8 atoms, spin-polarised): from 6 s (48 k-points, light settings) to 11 s (100 k-points) on 4 vCPUs (AMD EPYC), summing to 36 s.", "PBEsol+U search for the lowest filling of the orbitals, 2 runs (8 atoms, 3×3×3 k-mesh, spin-polarised, light settings): 5 to 26 s each on 4 vCPUs (AMD EPYC).", "PBEsol+U relaxation, 2 runs (8 atoms, spin-polarised): 19 s (7×7×7 k-mesh, 2 steps) and 20 s (100 k-points, 15 steps) on 16 vCPUs (AMD EPYC).", "PBEsol+U single point with band energies, 2 runs (8 atoms, 7×7×7 k-mesh, spin-polarised): 11 s (bands at 261 k-points) and 13 s (bands at 44 k-points) on 16 vCPUs (AMD EPYC).", "PBEsol+U DFPT permittivity and Born charges with their ground state (8 atoms, 5×5×5 k-mesh, 6×6×6 k-mesh for the field's response in a reduced basis, 800-point k-mesh for the sum of the electric susceptibility, spin-polarised): 2.5 min on 16 vCPUs (AMD EPYC).", "phono3py and FourPhonon, phonon Boltzmann transport with three-phonon scattering and randomly sampled four-phonon processes, after a fit of force constants to given forces (8 atoms, 1,386 three-phonon q-points): 8.3 min on 16 vCPUs (Intel Xeon).", "Together these used 40 vCPU-hours."]}}